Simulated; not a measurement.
{"formula": "C4H7AgN2O3", "space_group": "C222_1", "property": "band gap under pressure", "method": {"name": "r²SCAN+rVV10, from cells of slightly less and more volume with the shape and atoms relaxed, at 0 K", "program": "dft", "known_error": "In our tests of r²SCAN on nine mostly stiff crystals without moments, the gap's dE/d ln V was on average 1.0 eV from the measured one and its dE/dP 7 meV per GPa, though a soft crystal's error per GPa can be many times that."}, "notes": ["Its molecules, chains or layers are only weakly bound to one another, so the modulus, and any slope per GPa, is rough.", "The remaining notes are on the crystal's structure and ground state.", "r²SCAN+rVV10 puts Cu's and Ag's filled d levels too high, so such a compound's gap is typically 0.6 to 1.1 eV too narrow, and can close."], "caution": "Some of these results are doubtful; see the notes after them.", "values": {"gap_slope_with_pressure_meV_per_GPa": -24.3, "gap_slope_with_log_volume_eV": 0.68, "least_direct_gap_slope_with_log_volume_eV": 0.73, "hydrostatic_bulk_modulus_GPa": 28.1}, "structure": {"cell": {"a": 7.411, "b": 7.745, "c": 21.034}, "sites": [["Ag", "8c", 0.1105, 0.038, 0.4276], ["C", "8c", 0.0059, 0.4245, 0.5746], ["C", "8c", 0.1918, 0.4244, 0.7036], ["C", "8c", 0.195, 0.4975, 0.5868], ["C", "8c", 0.2211, 0.4367, 0.3459], ["O", "8c", 0.0136, 0.2946, 0.9592], ["O", "8c", 0.1214, 0.5148, 0.9012], ["O", "8c", 0.1294, 0.2814, 0.6884], ["N", "8c", 0.162, 0.1242, 0.0695], ["N", "8c", 0.233, 0.4667, 0.7633], ["H", "8c", 0.1232, 0.3339, 0.3365], ["H", "8c", 0.144, 0.1197, 0.8407], ["H", "8c", 0.1698, 0.2309, 0.098], ["H", "8c", 0.1807, 0.1735, 0.025], ["H", "8c", 0.2048, 0.3892, 0.4442], ["H", "8c", 0.19, 0.39, 0.7991], ["H", "8c", 0.2162, 0.0852, 0.7247]], "relaxed_in": "r²SCAN+rVV10", "starting_structure": "a measured one from the Crystallography Open Database"}, "ground_state": {"method": "r²SCAN+rVV10", "program": "dft", "energy_above_hull_meV_per_atom": 153, "band_gap_eV": 3.81, "magnetic_order": "none"}, "notes_on_the_results": {"notes": ["With 2% less and more volume (steps of 0.02 in ln V), and the shape and atoms relaxed, the pressure changes by +0.61 and −0.52 GPa, which is a bulk modulus of 28.1 GPa. Each 1% of volume changes a by 0.07%, b by 0.65% and c by 0.27%.", "The r²SCAN+rVV10 gap changes by −13 meV when squeezed and by +14 meV when stretched, so dE/d ln V is 0.68 eV and dE/dP is −24.3 meV per GPa.", "The least direct gap changes by −14 meV when squeezed and by +15 meV when stretched, so its dE/d ln V is 0.73 eV and its dE/dP is −26.1 meV per GPa.", "A slope of under 1 eV in the volume is within the method's error, so even its sign is unsure.", "The remaining notes are on the crystal's structure and ground state.", "Its volume ends 6% smaller than in the measured structure from which it began. The calculation leaves out thermal and zero-point expansion."]}, "run_times": {"this_property": ["r²SCAN+rVV10 relaxation in a fixed cell, 6 runs (68 atoms, 64 k-points): from 49 s (4 steps) to 2.8 min (5 steps) on 16 vCPUs, summing to 9.1 min.", "r²SCAN+rVV10 single point with band energies, 3 runs (68 atoms, 18 k-points, bands at 25 k-points): 18 to 19 s each on 16 vCPUs (AMD EPYC), summing to 56 s.", "Together these used 2.7 vCPU-hours."]}}